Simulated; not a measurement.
{"formula": "C22H10O4", "space_group": "P-1", "property": "electric field gradients and quadrupole couplings", "method": {"name": "r²SCAN+rVV10", "program": "dft", "known_error": "In our tests on 74 crystals, 83 quadrupole couplings of various elements lay typically 10% from the measured ones, and within 25% four times in five, though small ones can be far off."}, "notes": ["The gradients are for atoms at rest. Vzz is the tensor's principal value of largest size. A coupling is the size of eQVzz/h, for the isotope's tabulated quadrupole moment Q (Stone, IAEA, INDC(NDS)-0833, 2021). A site's number counts its element's sites in the structure's order.", "Our tests had no ²H. Where water or a CH₃, NH₃ or NH₄ group turns, a measured coupling is an average, and can be far smaller."], "caution": "The crystal's structure or ground state is in some doubt; see the notes after the results.", "values": {"sites": {"C1": {"Vzz_1e21_V_per_m2": 4.51, "asymmetry": 0.18}, "C2": {"Vzz_1e21_V_per_m2": 2.63, "asymmetry": 0.37}, "C3": {"Vzz_1e21_V_per_m2": 3.81, "asymmetry": 0.18}, "C4": {"Vzz_1e21_V_per_m2": 3.46, "asymmetry": 0.07}, "C5": {"Vzz_1e21_V_per_m2": 2.57, "asymmetry": 0.38}, "C6": {"Vzz_1e21_V_per_m2": 3.66, "asymmetry": 0.17}, "C7": {"Vzz_1e21_V_per_m2": 2.96, "asymmetry": 0.21}, "C8": {"Vzz_1e21_V_per_m2": 3.53, "asymmetry": 0.06}, "C9": {"Vzz_1e21_V_per_m2": 3.86, "asymmetry": 0.14}, "C10": {"Vzz_1e21_V_per_m2": 4.57, "asymmetry": 0.18}, "C11": {"Vzz_1e21_V_per_m2": 2.96, "asymmetry": 0.21}, "H1": {"Vzz_1e21_V_per_m2": 2.88, "asymmetry": 0.05, "isotope": "2H", "quadrupole_coupling_size_MHz": 0.199, "highest_NQR_line_MHz": 0.152}, "H2": {"Vzz_1e21_V_per_m2": 2.82, "asymmetry": 0.01, "isotope": "2H", "quadrupole_coupling_size_MHz": 0.195, "highest_NQR_line_MHz": 0.146}, "H3": {"Vzz_1e21_V_per_m2": 2.77, "asymmetry": 0.04, "isotope": "2H", "quadrupole_coupling_size_MHz": 0.192, "highest_NQR_line_MHz": 0.145}, "H4": {"Vzz_1e21_V_per_m2": 2.74, "asymmetry": 0.03, "isotope": "2H", "quadrupole_coupling_size_MHz": 0.189, "highest_NQR_line_MHz": 0.143}, "H5": {"Vzz_1e21_V_per_m2": 2.88, "asymmetry": 0.06, "isotope": "2H", "quadrupole_coupling_size_MHz": 0.199, "highest_NQR_line_MHz": 0.152}, "O1": {"Vzz_1e21_V_per_m2": -17.8, "asymmetry": 0.26, "Vzz_axis": "at 90° to its shortest bond (to C)", "isotope": "17O", "quadrupole_coupling_size_MHz": 11.0, "highest_NQR_line_MHz": 3.27}, "O2": {"Vzz_1e21_V_per_m2": -18.2, "asymmetry": 0.28, "Vzz_axis": "at 90° to its shortest bond (to C)", "isotope": "17O", "quadrupole_coupling_size_MHz": 11.3, "highest_NQR_line_MHz": 3.33}}}, "structure": {"cell": {"a": 4.65, "b": 7.144, "c": 11.055, "alpha": 100.52, "beta": 92.69, "gamma": 97.47}, "sites": [["C", "2i", 0.0052, 0.2443, 0.0484], ["C", "2i", 0.0353, 0.7732, 0.8222], ["C", "2i", 0.1062, 0.3202, 0.3964], ["C", "2i", 0.1196, 0.8119, 0.5795], ["C", "2i", 0.1503, 0.3404, 0.2753], ["C", "2i", 0.2637, 0.9041, 0.797], ["C", "2i", 0.2624, 0.3752, 0.0244], ["C", "2i", 0.3042, 0.9243, 0.6762], ["C", "2i", 0.3177, 0.3865, 0.9033], ["C", "2i", 0.3931, 0.4813, 0.2523], ["C", "2i", 0.4461, 0.4899, 0.1218], ["H", "2i", 0.1518, 0.8263, 0.4849], ["H", "2i", 0.1752, 0.2989, 0.828], ["H", "2i", 0.2519, 0.4066, 0.4709], ["H", "2i", 0.4084, 0.9884, 0.8727], ["H", "2i", 0.4799, 0.0283, 0.6576], ["O", "2i", 0.1655, 0.8436, 0.0369], ["O", "2i", 0.4525, 0.4117, 0.6636]], "relaxed_in": "r²SCAN+rVV10", "starting_structure": "a measured one from the Crystallography Open Database"}, "ground_state": {"method": "r²SCAN+rVV10", "program": "dft", "energy_above_hull_meV_per_atom": 242, "magnetic_order": "none"}, "notes_on_the_results": {"notes": ["By Löwdin's projections, O1's p orbital along the axis of Vzz holds 1.85 electrons, and the two across it 1.43 each on average; O2's p orbital along the axis of Vzz holds 1.85 electrons, and the two across it 1.43 each on average. These counts move charge from anions to cations, so they compare only between sites with like neighbours, and to about 0.03 electron. In our tests such counts followed large changes of a gradient, but not always those of about 10%.", "The remaining notes are on the crystal's structure and ground state.", "In our tests on crystals of molecules, so narrow a gap in r²SCAN+rVV10 was typically 25 to 40% narrower than HSE06's, which may itself be too narrow."]}, "run_times": {"this_property": ["r²SCAN+rVV10 single point with electric field gradients (36 atoms, 120 k-points): 13 s on 16 vCPUs (AMD EPYC).", "r²SCAN+rVV10 single point (36 atoms, 120 k-points): 22 s on 16 vCPUs (AMD EPYC).", "Together these used 9.3 vCPU-minutes."]}}